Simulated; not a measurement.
{"material": "amorphous Ti₈₂Bi₁₈ oxide", "nominal_atomic_percent": {"Bi": 6.19, "O": 65.64, "Ti": 28.18}, "how_its_cells_were_made": "The learned potential PET-MAD-S 1.6 cooled 6 melts of about 99 atoms (starting temperature 2900 to 3500 K) at 64 to 77 K/ps, with its pressure corrected to DFT's, to 45% of their starting temperature, and then to 300 K in a few ps. VASP, in r²SCAN+rVV10 without spin, then relaxed each glass's atoms and volume at 0 K. Springs kept the hot anions from pairing. So fast a quench leaves more disorder than a real glass has, and the composition may really crystallise or unmix.", "cell": "Number 2 of 6. One cell's values scatter about the glass's.", "atoms_in_the_cell": {"Bi": 6, "O": 65, "Ti": 28}, "structure": {"method": "A learned potential's quench, last relaxed in r²SCAN+rVV10 by our DFT code.", "cubic_cell_side_angstrom": 10.817, "positions_angstrom": {"Bi": [[3.43, 10.15, 4.27], [7.08, 4.99, 3.48], [8.43, 5.3, 9.71], [5.74, 4.66, 7.05], [1.01, 7.19, 5.31], [6.69, 1.87, 10.2]], "O": [[1.6, 6.52, 9.86], [8.11, 5.42, 7.43], [2.98, 9.09, 2.3], [9.93, 9.44, 4.74], [10.65, 2.11, 10.29], [9.3, 9.71, 7.44], [3.92, 6.94, 0.55], [2.25, 1.67, 9.04], [5.91, 0.35, 5.79], [9.06, 4.39, 4.58], [4.12, 2.13, 0.52], [3.6, 0.14, 7.16], [0.58, 5.89, 3.58], [0.37, 5.57, 6.67], [3.95, 4.63, 1.66], [5.12, 8.65, 3.79], [4.19, 1.21, 3.45], [5.23, 5.15, 5.01], [5.88, 8.86, 1.17], [4.15, 8.58, 8.65], [8.58, 0.81, 6.04], [10.28, 10.73, 2.08], [6.17, 6.39, 9.67], [9.91, 4.9, 0.82], [10.01, 10.06, 9.97], [8.79, 6.72, 2.6], [2.0, 2.55, 6.34], [6.87, 6.93, 4.42], [10.74, 1.46, 4.98], [7.92, 0.6, 0.65], [0.35, 8.02, 1.69], [3.59, 4.66, 7.27], [4.88, 2.49, 8.65], [1.93, 3.81, 10.45], [1.52, 0.02, 3.33], [8.14, 9.15, 2.74], [6.85, 0.53, 3.3], [6.69, 4.1, 0.22], [3.83, 6.66, 3.35], [10.53, 4.52, 8.98], [7.17, 8.94, 8.46], [9.67, 3.29, 6.71], [2.95, 3.53, 3.68], [6.6, 0.67, 8.17], [5.76, 3.03, 2.86], [7.18, 2.8, 5.06], [3.54, 8.25, 5.87], [1.36, 10.31, 6.2], [5.58, 6.91, 6.93], [6.22, 6.43, 1.76], [1.52, 7.67, 7.52], [8.32, 7.94, 10.75], [9.48, 6.97, 5.39], [9.09, 1.85, 3.18], [1.5, 5.39, 1.51], [2.46, 5.5, 5.07], [7.35, 9.03, 5.66], [4.72, 2.62, 5.91], [0.78, 2.68, 2.07], [9.85, 7.22, 8.78], [1.68, 10.06, 8.68], [10.81, 1.15, 7.88], [1.61, 10.68, 0.46], [4.13, 4.71, 9.93], [8.28, 2.97, 9.13]], "Ti": [[0.15, 1.32, 3.13], [10.52, 6.35, 2.05], [2.71, 5.59, 0.1], [2.57, 5.26, 3.16], [5.75, 7.75, 8.51], [9.0, 2.48, 5.07], [4.91, 7.2, 4.95], [0.37, 3.55, 0.54], [9.99, 2.8, 8.49], [9.4, 5.22, 6.2], [5.05, 1.24, 7.19], [2.79, 9.06, 7.56], [3.46, 2.84, 9.81], [3.15, 3.86, 5.75], [8.36, 8.16, 4.46], [4.48, 8.02, 2.0], [8.36, 0.23, 2.3], [0.57, 6.34, 8.43], [1.82, 1.05, 7.29], [7.45, 7.93, 1.49], [0.68, 0.32, 9.79], [5.92, 1.63, 4.3], [4.11, 2.77, 2.32], [10.3, 10.6, 6.01], [5.44, 5.36, 0.35], [1.13, 9.69, 1.86], [9.0, 8.83, 9.16], [7.51, 10.36, 6.89]]}}, "density": {"method": "The volume that VASP's r²SCAN+rVV10 gave after the learned potential's quench.", "known_error": "It was 4% from the measured density (root mean square) in 45 oxide glasses and dense films.", "g_per_cm3": 4.77}, "thermal_conductivity": {"method": "Calculated by the harmonic theory of Allen and Feldman, in r²SCAN+rVV10 without spin, by our plane-wave PAW DFT code. That relaxed the cell's atoms again at its volume, to 0.003 eV/Å, and found its force constants by perturbation theory, at 500 eV and Γ. They were interpolated to 4×4×4 wavevectors, with the long-ranged forces of the Born charges. A mode's diffusivity sums its couplings to the others by the heat flux, and we gave that sum's delta function a Gaussian's standard deviation of 1.1 meV, which is four spacings of the lower half of the modes. The modes have Bose–Einstein statistics, and the structure is frozen at every temperature. Anharmonicity, the long free paths of sound waves, any electrons' heat and a film's interfaces are left out.", "known_error": "It usually reads low, and it failed its check on films. For about 55 bulk oxide glasses at room temperature, it gave a median 0.8 of the measured value, and 0.65 to 1.1 for eight in ten. About a quarter of those were measured as diffusivities, which we multiplied by our own heat capacities. For 19 oxide and nitride films the median was 0.8 too, but that range was 0.5 to 1.6, and it predicted the changes between one laboratory's films no better than assuming none. In–Zn and In–Ga–Zn oxides read 0.45 to 0.75, and no oxide of Hf or Zr could be checked. Other temperatures are nearly unchecked, and the cold values can be much lower still, as Si₃N₄'s was at 100 K.", "at_300_k_w_per_m_k": 0.96, "along_x_y_and_z_at_300_k_w_per_m_k": [0.977, 0.968, 0.935], "by_temperature_w_per_m_k": {"100 K": 0.429, "150 K": 0.631, "200 K": 0.779, "250 K": 0.884, "300 K": 0.96, "400 K": 1.06, "500 K": 1.11, "600 K": 1.14}}, "dielectric_response": {"method": "Perturbation theory in r²SCAN+rVV10 by our DFT code, on a shifted 2×2×2 mesh, with the ions' part from the harmonic modes at Γ. One soft mode can dominate that part in a cell.", "known_error": "These weren't themselves checked against measurements. In 356 oxide cells both constants were a median 2% above those of a method in VASP, whose static constant erred by about 25% against measured oxides. That one was 1.6 to 1.8 times too high for five of nine films with much La or Zr, and only 0.4 to 0.6 of the four highest measured constants, those of Nb₂O₅, SrTa₂O₆, LaLuO₃ and a bismuth borate.", "electronic_dielectric_constant": 5.34, "static_dielectric_constant": 31.6, "mean_born_charges_e": {"Bi": 4.66, "O": -2.69, "Ti": 5.26}}, "run_times": ["r²SCAN+rVV10 relaxation, perturbation theory with a field and Allen–Feldman sums in our DFT code (99 atoms): 561 s on 16 vCPUs (AMD EPYC)."]}